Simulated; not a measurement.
{"formula": "TiGaAl", "space_group": "I4_1/amd", "property": "relaxed structure and formation energy", "method": {"name": "r²SCAN", "program": "dft", "known_error": "On alloys and other crystals with few anions or none in our tests, it missed measured formation enthalpies by 0.05 eV per atom and volumes by 1.5% on average. Its competing phases and elements may have used any of our builds. Put on one zero, their energies agreed within 0.13 meV per atom in nine of ten, but about one magnetic run in fifty ended in another state."}, "notes": ["A learned potential took the relaxation's first steps, and DFT finished it. No distortion of lower symmetry was looked for, except any that an order of spins or orbitals brings, so the crystal may be unstable against one.", "The hull is built from a list of measured and predicted phases of these elements, in the same method. Most of those were relaxed by a learned potential and then loosely by DFT, which in a few left the potential's cell as it was.", "In our tests the cohesive energies of 22 transition metals missed by 0.4 eV per atom on average, and a compound carries its elements' errors in proportion.", "The states at the Fermi level are averaged over about 0.1 eV.", "The formation energy is relative to ω-Ti (lower in r²SCAN than its usual form), α-Ga and fcc Al."], "values": {"formation_energy_eV_per_atom": -0.476, "energy_above_hull_meV_per_atom": 1, "cohesive_energy_eV_per_atom": 4.18, "band_gap_eV": 0.0, "states_at_fermi_level_per_eV_per_atom": 0.29, "unenhanced_sommerfeld_coefficient_mJ_per_K2_per_mol_of_atoms": 0.69, "density_g_per_cm3": 5.2, "volume_Å3_per_atom": 15.4, "magnetic_order": "none", "dimensions_of_bonding": 3, "is_polar": false, "nearest_neighbours_Å": {"Ti–Al": 2.71, "Ga–Ga": 2.72}, "neighbours": {"Ti": "4 Al (2 at 2.71 and 2 at 2.72 Å), 6 Ga (4 at 2.78 and 2 at 2.85 Å) and 2 Ti at 2.99 Å [cuboctahedron]", "Ga": "2 Ga at 2.72 Å, 6 Ti (4 at 2.78 and 2 at 2.85 Å) and 4 Al (2 at 2.84 and 2 at 2.85 Å) [cuboctahedron]", "Al": "4 Ti (2 at 2.71 and 2 at 2.72 Å), 4 Al at 2.77 Å and 4 Ga (2 at 2.84 and 2 at 2.85 Å) [cuboctahedron]"}, "lowest_mixture_of_other_formulas": [{"formula": "Ti2Ga3", "space_group": "P4/m", "share_of_atoms": 0.556, "formation_energy_eV_per_atom": -0.507, "structure_is_from": "the Materials Project"}, {"formula": "TiAl3", "space_group": "I4/mmm", "share_of_atoms": 0.444, "formation_energy_eV_per_atom": -0.44}], "energy_above_that_mixture_meV_per_atom": 1}, "structure": {"origin_choice": 2, "cell": {"a": 3.919, "c": 24.063}, "sites": [["Ti", "8e", 0, 0.25, 0.2969], ["Ga", "8e", 0, 0.25, 0.7893], ["Al", "8e", 0, 0.25, 0.1251]], "relaxed_in": "r²SCAN", "before_relaxation": {"source": "a calculated one from the Open Quantum Materials Database", "space_group": "I4_1/amd", "origin_choice": 2, "cell": {"a": 3.937, "c": 24.229}, "sites": [["Ti", "8e", 0, 0.25, 0.297], ["Ga", "8e", 0, 0.25, 0.7891], ["Al", "8e", 0, 0.25, 0.125]]}}, "notes_on_the_results": {"notes": ["Another structure of this formula, one from OQMD in space group I4_1/amd too, lies 4 meV per atom below the crystal, which counts as a tie, and has nearly the same volume.", "No lower state came from starting with parallel or opposed spins.", "Its electrons could fill whole bands, but these overlap the next by at least 1.42 eV."]}, "run_times": {"relaxation_and_ground_state": ["The learned potential PET-MAD, first guess at the structure, which DFT may not use (12 atoms): 18 s on 4 vCPUs (AMD EPYC).", "r²SCAN single point, 9 runs (12 atoms): from 8 s (243 k-points, light settings) to 20 s (243 k-points, spin-polarised, light settings) on 4 vCPUs (AMD EPYC), summing to 2.0 min.", "r²SCAN single point, 3 runs (spin-polarised, light settings): from 9 s (12 atoms, 243 k-points) to 15 s (24 atoms, 100 k-points) on 16 vCPUs (AMD EPYC), summing to 38 s.", "r²SCAN relaxation (12 atoms, 200 k-points, 6 steps): 8 s on 16 vCPUs (AMD EPYC).", "r²SCAN single point with band energies (12 atoms, 256 k-points, bands at 119 k-points): 10 s on 16 vCPUs (AMD EPYC).", "Together these used 24 vCPU-minutes."]}}